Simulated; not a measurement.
{"material": "amorphous Al₅₃La₃₈Zr₉ oxide", "nominal_atomic_percent": {"Al": 20.83, "La": 14.93, "O": 60.71, "Zr": 3.54}, "how_its_cells_were_made": "The learned potential PET-MAD-S 1.6 cooled 6 melts of about 100 atoms (starting temperature 3700 to 4100 K) at 80 to 91 K/ps, with its pressure corrected to DFT's, to 45% of their starting temperature, and then to 300 K in a few ps. VASP, in r²SCAN+rVV10 without spin, then relaxed each glass's atoms and volume at 0 K. Springs kept the hot anions from pairing. So fast a quench leaves more disorder than a real glass has, and the composition may really crystallise or unmix.", "cells": 6, "density": {"method": "The volume that VASP's r²SCAN+rVV10 gave after the learned potential's quench.", "known_error": "It was 4% from the measured density (root mean square) in 45 oxide glasses and dense films.", "g_per_cm3": 4.79}, "thermal_conductivity": {"method": "Calculated by the harmonic theory of Allen and Feldman, in r²SCAN+rVV10 without spin, by our plane-wave PAW DFT code. That relaxed each cell's atoms again at its volume, to 0.003 eV/Å, and found its force constants by perturbation theory, at 500 eV and Γ. They were interpolated to 4×4×4 wavevectors, with the long-ranged forces of the Born charges. A mode's diffusivity sums its couplings to the others by the heat flux, and we gave that sum's delta function a Gaussian's standard deviation of 1.1 to 1.2 meV, which is four spacings of the lower half of the modes. The modes have Bose–Einstein statistics, and the structure is frozen at every temperature. Anharmonicity, the long free paths of sound waves, any electrons' heat and a film's interfaces are left out.", "known_error": "It usually reads low, and it failed its check on films. For about 55 bulk oxide glasses at room temperature, it gave a median 0.8 of the measured value, and 0.65 to 1.1 for eight in ten. About a quarter of those were measured as diffusivities, which we multiplied by our own heat capacities. For 19 oxide and nitride films the median was 0.8 too, but that range was 0.5 to 1.6, and it predicted the changes between one laboratory's films no better than assuming none. In–Zn and In–Ga–Zn oxides read 0.45 to 0.75, and no oxide of Hf or Zr could be checked. Other temperatures are nearly unchecked, and the cold values can be much lower still, as Si₃N₄'s was at 100 K.", "numerical_tests": "In tests on three to fourteen oxide cells each, other k-points, a higher cutoff or HSE06 moved the value at 300 K by under 2%. Twice the atoms moved Al₂O₃'s by 2%, and SiO₂'s by −1 ± 8%. VASP's force constants, with our own sum, agreed within 3% in two cells.", "at_300_k_w_per_m_k": 0.834, "its_standard_error_over_the_cells": 0.01, "by_cell_at_300_k_w_per_m_k": {"1": 0.818, "2": 0.861, "3": 0.877, "4": 0.797, "5": 0.855, "6": 0.797}, "thermal_diffusivity_at_300_k_mm2_per_s": 0.375, "by_temperature_w_per_m_k": {"100 K": 0.399, "150 K": 0.566, "200 K": 0.686, "250 K": 0.773, "300 K": 0.834, "400 K": 0.912, "500 K": 0.955, "600 K": 0.982}}, "minimum_thermal_conductivity": {"method": "Cahill and Pohl's formula, for comparison, with the speeds of sound from Voigt's averages of VASP's r²SCAN+rVV10 elastic constants. For those a learned potential proposed how the ions follow a strain.", "known_error": "For about 75 oxides and nitrides, the value at 300 K was a median 1.0 times the measured one, and 0.7 to 1.6 for eight in ten. Such cells' Young's moduli average about a fifth under the measured ones, so the speeds are probably a tenth low.", "longitudinal_and_transverse_speeds_km_per_s": [5.48, 2.85], "at_300_k_w_per_m_k": 0.96, "at_high_temperature_w_per_m_k": 1.1}, "thermodynamics": {"method": "Our harmonic sums over the same r²SCAN+rVV10 modes of our DFT code, at constant volume.", "known_error": "They weren't checked against measurements. They leave out anharmonicity, expansion, the glass transition and the configurational entropy.", "heat_capacity_j_per_g_k": {"100 K": 0.189, "150 K": 0.285, "200 K": 0.361, "250 K": 0.42, "300 K": 0.464, "400 K": 0.523, "500 K": 0.557, "600 K": 0.578}, "vibrational_entropy_at_300_k_j_per_k_and_mole_of_atoms": 19.0, "zero_point_energy_mev_per_atom": 73.2}, "vibrations": {"method": "Our sums over the same harmonic r²SCAN+rVV10 modes and Allen–Feldman diffusivities of our DFT code, with the cells pooled. A participation ratio is 1 where all atoms share a mode's energy equally.", "known_error": "They weren't checked against measurements. In four cells of various glasses, VASP's wavenumbers agreed within about 5 cm⁻¹ (root mean square). So small a cell describes the lowest band poorly, and overstates a localised mode's participation ratio.", "columns": ["per cent of the modes", "their mean diffusivity in mm²/s", "per cent of the conductivity at 300 K", "their mean participation ratio at Γ", "per cent of the infrared intensity at Γ, by the Born charges of every cell"], "by_wavenumber_per_cm": {"0 to 100": [8.9, 0.573, 18.5, 0.18, 1.6], "100 to 200": [17.0, 0.408, 24.2, 0.33, 8.4], "200 to 300": [16.3, 0.361, 19.0, 0.43, 12.3], "300 to 400": [14.6, 0.384, 16.2, 0.42, 16.3], "400 to 500": [11.9, 0.365, 10.9, 0.39, 14.1], "500 to 600": [8.7, 0.274, 5.1, 0.31, 10.6], "600 to 700": [7.7, 0.206, 2.7, 0.23, 12.8], "700 to 800": [8.0, 0.187, 2.0, 0.18, 13.4], "800 to 900": [5.9, 0.188, 1.2, 0.12, 9.1], "900 to 1000": [0.8, 0.08, 0.1, 0.05, 1.1], "1000 to 1100": [0.1, 0.03, 0.0, 0.02, 0.3]}}, "dielectric_response": {"method": "Perturbation theory in r²SCAN+rVV10 by our DFT code, on a shifted 2×2×2 mesh, with the ions' part from the harmonic modes at Γ. One soft mode can dominate that part in a cell, so these are medians over every cell.", "known_error": "These weren't themselves checked against measurements. In 356 oxide cells both constants were a median 2% above those of a method in VASP, whose static constant erred by about 25% against measured oxides. That one was 1.6 to 1.8 times too high for five of nine films with much La or Zr, and only 0.4 to 0.6 of the four highest measured constants, those of Nb₂O₅, SrTa₂O₆, LaLuO₃ and a bismuth borate.", "electronic_dielectric_constant": 3.52, "static_dielectric_constant": 16.0, "mean_born_charges_e": {"Al": 2.72, "La": 4.01, "O": -2.19, "Zr": 4.62}}, "run_times": ["r²SCAN+rVV10 relaxation, perturbation theory with a field and Allen–Feldman sums in our DFT code, 6 runs (99 to 102 atoms): 467 to 715 s each on 16 vCPUs (AMD EPYC)."]}